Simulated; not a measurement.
{"material": "amorphous B₂Si₂O₇ on monolayer MoTe₂", "family": "amorphous insulators on monolayer channels", "design": {"channel": "MoTe2", "host": "Si", "guest": "B", "share": 0.5, "nitrogen": 0}, "what": "one periodic stack of amorphous B₂Si₂O₇ and monolayer MoTe₂, with two interfaces", "formula": "Mo12B30H8O109Si30Te24", "method": "A stack is periodic, with one perfect trigonal prismatic sheet of 12 formula units between the two faces of a film of the insulator. The film was melted and quenched alone by the learned potential PET-MAD, with every mass set to 25 u, and four hydrogens on each face, which extra anions balance (two H₂O in an oxide). Restraints kept it within 21 Å, the anions apart, and each hydrogen on an anion near its face. That potential, with D3's dispersion, laid the sheet on the film and set the stack's height. Then r²SCAN+rVV10 relaxed its atoms for up to about eight steps at Γ, and r²SCAN at one other k-point lined up the sheet and the film's middle by the potentials at their atoms. The insulator's edges are medians over 6 cells of the glass alone, which PET-MAD quenched and r²SCAN relaxed. They are from PBE0 with 1/ε∞ of exact exchange, in one snapshot of PET-MAD's zero-point and 300 K vibrations. The sheet is cut from the 2H crystal, as r²SCAN+rVV10 relaxes that. Its edges are the free sheet's in HSE06, each moved as spin–orbit coupling moves r²SCAN's. The code is our DFT code, but for the crystal, the spin–orbit shifts and the glass's ε∞, which are VASP's.", "check_against_measurements": {"summary": "This method failed its check, against 20 barriers for holes by photoemission on MoS₂ and WS₂ of one or more layers. A change of insulator was 1.31 eV off (root mean square), where 0.5 was allowed and predicting no change gives 1.28. The values were 1.0 eV off, and the worst, one each of TiO₂ and ZnO, 2.5 eV. Three changes of channel on silica were 0.95 eV off, against 0.57. Six conduction edges by internal photoemission were from 0.4 eV too low to 1.4 eV too high. These figures are from before hydrogen was tethered to the anions in the melt. The channel's gap, which the barrier for electrons subtracts, is unchecked, as are the density, the permittivity and the bonds.", "properties": {}}, "caveats": ["The barriers rest on the dipoles of the film's faces, which the potential and the assumed amount of hydrogen set, and the standard errors leave that out. The potential feels no long-range field, and nothing keeps a film unpolarised. So a stack's barriers are for the film's middle, between faces whose own can differ by 2 eV. An insulator that is grown on a sheet may meet it quite differently, and its screening of the sheet's gap isn't included.", "A stack has a gap if r²SCAN gives it over 0.3 eV at its one k-point. The others are averaged in, and the mean is unsound if they are the majority.", "By our own rule, a cell is partly crystallised if its cations' strongest Bragg peak is over half a perfect crystal's. Glassy ones have 0.15 to 0.4 of it, and some lie between.", "The hybrid's gaps of these glasses can miss those of real films by about 2 eV either way. Silica's is 9.9 eV against a measured 8.9 (Afanas'ev and Stesmans, 2000).", "The quick quench leaves defects in some films, such as molecules of water, or silicon with under four anions."], "against_photoemission": "This very pair wasn't compared. In the check's SiO₂ on multilayer MoTe₂, the insulator's conduction edge over the channel's valence edge is 0.28 eV below one group's measured value. This design may miss by another amount.", "this_stack": {"electron_barrier_ev": 3.009, "hole_barrier_ev": 6.043, "r2scan_gap_at_one_k_point_ev": 1.523}, "mean_of_all_stacks": {"electron_barrier_ev": 2.542, "hole_barrier_ev": 6.511, "percent_with_a_gap": 100.0}, "partly_crystallised": false, "strongest_bragg_peak_of_the_cations": 0.176, "closest_pair_across_without_hydrogen": {"atoms": "Te–B", "angstrom": 3.23}, "hydrogens_on_no_anion": 0, "oxygens_with_two_or_more_hydrogens": 0, "silicons_with_under_four_anions": 0, "quench_ps": 14.1, "structure_from_learned_potential": {"lattice_angstrom": [[12.271, 0.0, 0.0], [-6.135, 10.627, 0.0], [0.0, 0.0, 28.406]], "sites_fractional": [["Mo", 0.1644, 0.6729, 0.0635], ["Te", 0.8315, 0.3401, 1.0], ["Te", 0.8325, 0.3402, 0.1268], ["Mo", 0.3336, 0.0061, 0.0631], ["Te", 0.998, 0.672, 0.9997], ["Te", 0.9983, 0.674, 0.1267], ["Mo", 0.1651, 0.174, 0.0626], ["Te", 0.8304, 0.8378, 0.9996], ["Te", 0.8336, 0.8417, 0.1257], ["Mo", 0.3309, 0.5051, 0.0641], ["Te", 0.9983, 0.1731, 0.9991], ["Te", 0.9986, 0.1729, 0.1262], ["Mo", 0.498, 0.8389, 0.0638], ["Te", 0.1653, 0.506, 0.0004], ["Te", 0.1636, 0.5059, 0.1267], ["Mo", 0.4975, 0.339, 0.0641], ["Te", 0.1669, 0.0062, 0.0001], ["Te", 0.1664, 0.0072, 0.1247], ["Mo", 0.6651, 0.6733, 0.0643], ["Te", 0.3329, 0.3405, 1.0], ["Te", 0.3303, 0.3382, 0.1271], ["Mo", 0.8328, 0.0068, 0.0626], ["Te", 0.4972, 0.6709, 0.0014], ["Te", 0.4977, 0.6725, 0.1273], ["Mo", 0.6659, 0.1738, 0.0634], ["Te", 0.3318, 0.8383, 0.0001], ["Te", 0.3311, 0.839, 0.1268], ["Mo", 0.8323, 0.5068, 0.0637], ["Te", 0.4995, 0.174, 0.0002], ["Te", 0.4989, 0.1723, 0.1269], ["Mo", 0.9981, 0.8391, 0.0625], ["Te", 0.6641, 0.5066, 0.0017], ["Te", 0.6651, 0.5059, 0.1273], ["Mo", 0.9978, 0.3392, 0.0631], ["Te", 0.6643, 0.0056, 0.0001], ["Te", 0.6664, 0.0066, 0.1262], ["B", 0.8643, 0.8413, 0.8073], ["O", 0.8233, 0.352, 0.5568], ["O", 0.0458, 0.0147, 0.4752], ["O", 0.868, 0.8551, 0.3813], ["Si", 0.6273, 0.7285, 0.8499], ["O", 0.8863, 0.5323, 0.4998], ["O", 0.8865, 0.3579, 0.2595], ["O", 0.0126, 0.9503, 0.8931], ["B", 0.0424, 0.1015, 0.4461], ["O", 0.6474, 0.7994, 0.4979], ["B", 0.4151, 0.0966, 0.4124], ["O", 0.8338, 0.8675, 0.7649], ["B", 0.1466, 0.5899, 0.2659], ["O", 0.3525, 0.6004, 0.6062], ["O", 0.6462, 0.7999, 0.7065], ["Si", 0.2013, 0.8415, 0.4232], ["O", 0.0657, 0.6762, 0.8357], ["O", 0.8598, 0.7853, 0.485], ["O", 0.6951, 0.6992, 0.6443], ["O", 0.714, 0.4629, 0.8968], ["B", 0.8995, 0.337, 0.4076], ["Si", 0.7099, 0.4212, 0.8421], ["Si", 0.7174, 0.7534, 0.3665], ["Si", 0.211, 0.9409, 0.5597], ["O", 0.3338, 0.2449, 0.7102], ["O", 0.6382, 0.8224, 0.3667], ["Si", 0.9559, 0.1912, 0.5789], ["O", 0.8666, 0.2286, 0.6086], ["O", 0.6501, 0.3353, 0.4985], ["B", 0.7664, 0.125, 0.3643], ["O", 0.2282, 0.6884, 0.2938], ["O", 0.554, 0.393, 0.3219], ["O", 0.4846, 0.5963, 0.6793], ["O", 0.5162, 0.9169, 0.5237], ["B", 0.0621, 0.929, 0.8536], ["B", 0.2901, 0.5735, 0.5633], ["Si", 0.2521, 0.3066, 0.6918], ["O", 0.7306, 0.7022, 0.5634], ["O", 0.0795, 0.5507, 0.4734], ["Si", 0.0115, 0.8695, 0.4806], ["O", 0.305, 0.3775, 0.6412], ["Si", 0.463, 0.3077, 0.3653], ["O", 0.2406, 0.7907, 0.4696], ["O", 0.1171, 0.2579, 0.833], ["O", 0.7251, 0.7081, 0.3149], ["O", 0.412, 0.2514, 0.5126], ["O", 0.423, 0.8197, 0.3517], ["O", 0.1039, 0.6159, 0.2256], ["O", 0.1285, 0.1506, 0.4103], ["O", 0.5649, 0.7671, 0.8079], ["O", 0.6709, 0.3428, 0.7156], ["B", 0.4567, 0.751, 0.7877], ["Si", 0.9484, 0.1173, 0.2985], ["O", 0.1879, 0.9657, 0.8526], ["O", 0.878, 0.6176, 0.2838], ["O", 0.8664, 0.2146, 0.841], ["B", 0.1979, 0.3462, 0.545], ["O", 0.6496, 0.529, 0.2539], ["O", 0.5223, 0.112, 0.5395], ["O", 0.0836, 0.3186, 0.563], ["O", 0.3926, 0.6561, 0.7558], ["O", 0.2435, 0.6452, 0.5456], ["Si", 0.2751, 0.7136, 0.348], ["Si", 0.1712, 0.2156, 0.3591], ["O", 0.4364, 0.5456, 0.4348], ["O", 0.885, 0.109, 0.5332], ["B", 0.298, 0.1999, 0.5343], ["O", 0.1762, 0.8646, 0.225], ["B", 0.2543, 0.934, 0.8224], ["B", 0.8075, 0.2968, 0.5996], ["Si", 0.5561, 0.8883, 0.3796], ["O", 0.3531, 0.3628, 0.8295], ["O", 0.5807, 0.0272, 0.8056], ["O", 0.5203, 0.5155, 0.5961], ["O", 0.8772, 0.0021, 0.6899], ["O", 0.8335, 0.7807, 0.2377], ["Si", 0.4156, 0.5498, 0.7337], ["O", 0.0374, 0.9608, 0.2344], ["O", 0.2503, 0.0881, 0.5574], ["B", 0.551, 0.4254, 0.2756], ["B", 0.6636, 0.0671, 0.7688], ["O", 0.8758, 0.985, 0.2674], ["O", 0.7383, 0.3063, 0.842], ["O", 0.4613, 0.177, 0.3745], ["O", 0.0288, 0.8482, 0.3277], ["B", 0.9583, 0.8559, 0.3566], ["O", 0.2124, 0.4305, 0.4355], ["O", 0.1988, 0.8538, 0.7848], ["Si", 0.5167, 0.2092, 0.5019], ["O", 0.5741, 0.3854, 0.8195], ["O", 0.2263, 0.2567, 0.5328], ["O", 0.2521, 0.5805, 0.3676], ["O", 0.4791, 0.1295, 0.4536], ["B", 0.9953, 0.3572, 0.2678], ["O", 0.8815, 0.3796, 0.4494], ["O", 0.8175, 0.5368, 0.8113], ["O", 0.2978, 0.041, 0.6671], ["O", 0.5077, 0.5198, 0.7648], ["Si", 0.7658, 0.4326, 0.5314], ["O", 0.9542, 0.1376, 0.4527], ["O", 0.0829, 0.9932, 0.6655], ["O", 0.1608, 0.3391, 0.3508], ["B", 0.9515, 0.4895, 0.4741], ["O", 0.3304, 0.9204, 0.5492], ["O", 0.1045, 0.2083, 0.6906], ["O", 0.6303, 0.5761, 0.4848], ["O", 0.2824, 0.424, 0.7269], ["Si", 0.677, 0.5831, 0.6024], ["O", 0.3277, 0.6394, 0.4649], ["O", 0.5148, 0.3931, 0.4129], ["O", 0.5046, 0.2635, 0.6487], ["O", 0.6123, 0.7838, 0.8998], ["O", 0.9499, 0.4233, 0.8119], ["O", 0.4493, 0.3558, 0.2474], ["B", 0.3259, 0.5369, 0.4464], ["B", 0.8598, 0.0933, 0.4866], ["O", 0.529, 0.873, 0.4354], ["O", 0.1076, 0.466, 0.2764], ["O", 0.0102, 0.4061, 0.3836], ["Si", 0.7724, 0.9216, 0.7286], ["O", 0.7187, 0.4989, 0.5671], ["Si", 0.607, 0.9039, 0.4845], ["O", 0.0338, 0.6448, 0.7578], ["Si", 0.219, 0.6576, 0.4894], ["B", 0.6145, 0.2214, 0.7315], ["O", 0.6906, 0.5044, 0.6499], ["O", 0.8523, 0.1073, 0.3391], ["Si", 0.718, 0.7168, 0.5083], ["O", 0.7367, 0.3087, 0.6337], ["O", 0.3805, 0.9873, 0.8297], ["Si", 0.5003, 0.4617, 0.8166], ["O", 0.9902, 0.2418, 0.267], ["O", 0.6412, 0.0342, 0.3642], ["O", 0.7998, 0.2305, 0.3899], ["B", 0.9098, 0.906, 0.2477], ["B", 0.4559, 0.9822, 0.537], ["O", 0.738, 0.0328, 0.472], ["O", 0.2851, 0.4719, 0.5396], ["O", 0.1899, 0.7551, 0.3783], ["O", 0.3052, 0.9844, 0.4091], ["O", 0.4846, 0.1456, 0.7282], ["O", 0.9916, 0.1051, 0.6111], ["O", 0.9872, 0.8766, 0.8152], ["B", 0.8522, 0.314, 0.8313], ["Si", 0.7719, 0.6558, 0.2726], ["O", 0.4042, 0.8217, 0.7986], ["O", 0.0926, 0.8625, 0.5245], ["O", 0.7742, 0.7771, 0.8409], ["O", 0.7229, 0.004, 0.755], ["O", 0.6894, 0.1753, 0.7461], ["O", 0.553, 0.5751, 0.8549], ["Si", 0.1548, 0.4398, 0.3849], ["O", 0.0718, 0.1173, 0.3204], ["B", 0.6235, 0.7074, 0.6755], ["B", 0.1787, 0.9773, 0.6486], ["O", 0.0651, 0.8316, 0.4338], ["Si", 0.0122, 0.074, 0.6642], ["O", 0.6642, 0.6338, 0.3994], ["Si", 0.4046, 0.173, 0.6882], ["B", 0.2315, 0.3099, 0.8304], ["Si", 0.9574, 0.5572, 0.804], ["B", 0.4562, 0.9463, 0.811], ["O", 0.3178, 0.2606, 0.3498], ["B", 0.1065, 0.9082, 0.2308], ["Si", 0.4128, 0.5173, 0.6257], ["Si", 0.6552, 0.3625, 0.6593], ["Si", 0.5593, 0.5322, 0.4346], ["B", 0.1076, 0.7342, 0.7916], ["O", 0.1574, 0.8961, 0.6124], ["H", 0.3804, 0.289, 0.2644], ["H", 0.1329, 0.7059, 0.2241], ["H", 0.953, 0.6853, 0.2985], ["H", 0.8956, 0.4408, 0.2613], ["H", 0.6622, 0.8739, 0.9028], ["H", 0.0759, 0.9912, 0.9171], ["H", 0.7036, 0.5349, 0.9012], ["H", 0.9512, 0.2298, 0.8355]]}, "structure_after_r2scan": {"lattice_angstrom": [[12.271, 0.0, 0.0], [-6.135, 10.627, 0.0], [0.0, 0.0, 28.406]], "sites_fractional": [["Mo", 0.1273, 0.6574, 0.0629], ["Te", 0.7946, 0.3086, 0.9965], ["Te", 0.7937, 0.3091, 0.1287], ["Mo", 0.312, 0.975, 0.0626], ["Te", 0.9612, 0.6418, 0.9964], ["Te", 0.9593, 0.6416, 0.1284], ["Mo", 0.1271, 0.1577, 0.0626], ["Te", 0.7946, 0.8085, 0.9963], ["Te", 0.7945, 0.8096, 0.128], ["Mo", 0.309, 0.4737, 0.0631], ["Te", 0.9608, 0.1428, 0.9964], ["Te", 0.96, 0.1412, 0.1287], ["Mo", 0.4448, 0.7918, 0.0622], ["Te", 0.1274, 0.4751, 0.0053], ["Te", 0.1273, 0.4746, 0.1208], ["Mo", 0.444, 0.2916, 0.0627], ["Te", 0.1297, 0.9759, 0.0058], ["Te", 0.1289, 0.9757, 0.1193], ["Mo", 0.6271, 0.6581, 0.0626], ["Te", 0.2935, 0.308, 0.9965], ["Te", 0.2933, 0.3072, 0.1291], ["Mo", 0.8096, 0.9756, 0.0621], ["Te", 0.4587, 0.639, 0.9968], ["Te", 0.4604, 0.6415, 0.1288], ["Mo", 0.6277, 0.1577, 0.0624], ["Te", 0.2938, 0.8076, 0.9963], ["Te", 0.2953, 0.8078, 0.1287], ["Mo", 0.809, 0.4751, 0.0623], ["Te", 0.4614, 0.1421, 0.9963], ["Te", 0.4616, 0.1418, 0.1289], ["Mo", 0.9454, 0.7931, 0.0623], ["Te", 0.6258, 0.4755, 0.0058], ["Te", 0.6267, 0.475, 0.1204], ["Mo", 0.9451, 0.2931, 0.0628], ["Te", 0.627, 0.975, 0.0049], ["Te", 0.6272, 0.9748, 0.12], ["B", 0.8774, 0.8712, 0.8109], ["O", 0.8181, 0.3424, 0.5563], ["O", 0.0581, 0.0179, 0.4794], ["O", 0.8483, 0.8418, 0.3838], ["Si", 0.6399, 0.7591, 0.8523], ["O", 0.889, 0.5329, 0.5034], ["O", 0.8838, 0.3474, 0.2693], ["O", 0.0415, 0.0035, 0.8925], ["B", 0.0566, 0.1069, 0.4509], ["O", 0.6565, 0.7946, 0.5004], ["B", 0.4187, 0.0958, 0.4103], ["O", 0.8387, 0.8699, 0.7659], ["B", 0.145, 0.5808, 0.2672], ["O", 0.3656, 0.613, 0.6047], ["O", 0.6596, 0.8107, 0.7048], ["Si", 0.2091, 0.8444, 0.4203], ["O", 0.0883, 0.7137, 0.832], ["O", 0.873, 0.7882, 0.4844], ["O", 0.7011, 0.7069, 0.6412], ["O", 0.7273, 0.4432, 0.8975], ["B", 0.9027, 0.3396, 0.4095], ["Si", 0.7256, 0.4386, 0.841], ["Si", 0.6999, 0.7459, 0.3649], ["Si", 0.2235, 0.9435, 0.5603], ["O", 0.3492, 0.263, 0.7098], ["O", 0.6394, 0.829, 0.3496], ["Si", 0.9616, 0.1927, 0.5794], ["O", 0.8781, 0.2356, 0.61], ["O", 0.656, 0.3308, 0.4943], ["B", 0.767, 0.1266, 0.3688], ["O", 0.2311, 0.6814, 0.2938], ["O", 0.5555, 0.3829, 0.3182], ["O", 0.4947, 0.609, 0.6785], ["O", 0.5217, 0.9134, 0.5184], ["B", 0.084, 0.9717, 0.8539], ["B", 0.299, 0.582, 0.5628], ["Si", 0.2639, 0.3219, 0.6924], ["O", 0.7504, 0.6979, 0.5617], ["O", 0.0862, 0.5686, 0.474], ["Si", 0.0246, 0.8726, 0.4823], ["O", 0.3131, 0.3908, 0.6413], ["Si", 0.4721, 0.3099, 0.3639], ["O", 0.261, 0.8006, 0.4655], ["O", 0.1397, 0.2684, 0.8173], ["O", 0.7151, 0.6668, 0.324], ["O", 0.4227, 0.2544, 0.513], ["O", 0.421, 0.8211, 0.3527], ["O", 0.096, 0.6028, 0.2282], ["O", 0.146, 0.1599, 0.4167], ["O", 0.5736, 0.7863, 0.808], ["O", 0.6869, 0.3582, 0.7166], ["B", 0.468, 0.7713, 0.7865], ["Si", 0.9491, 0.1123, 0.3059], ["O", 0.209, 0.0034, 0.851], ["O", 0.8812, 0.6058, 0.2875], ["O", 0.8907, 0.2464, 0.8164], ["B", 0.205, 0.349, 0.5456], ["O", 0.6573, 0.5205, 0.2524], ["O", 0.533, 0.1103, 0.5371], ["O", 0.0874, 0.3172, 0.5608], ["O", 0.4058, 0.6757, 0.7542], ["O", 0.2538, 0.6539, 0.5442], ["Si", 0.275, 0.71, 0.3479], ["Si", 0.1795, 0.2168, 0.3638], ["O", 0.4139, 0.4973, 0.4541], ["O", 0.8815, 0.1059, 0.5357], ["B", 0.3088, 0.2036, 0.5347], ["O", 0.1584, 0.8484, 0.2255], ["B", 0.2718, 0.968, 0.8206], ["B", 0.8158, 0.3004, 0.6006], ["Si", 0.5605, 0.8865, 0.3754], ["O", 0.3729, 0.3994, 0.832], ["O", 0.5958, 0.0464, 0.8039], ["O", 0.5283, 0.5215, 0.5963], ["O", 0.8933, 0.0107, 0.6917], ["O", 0.8306, 0.7741, 0.2478], ["Si", 0.4283, 0.5678, 0.7335], ["O", 0.0305, 0.9564, 0.2365], ["O", 0.2598, 0.0895, 0.5564], ["B", 0.5592, 0.4119, 0.271], ["B", 0.678, 0.0796, 0.7669], ["O", 0.8755, 0.9773, 0.2774], ["O", 0.758, 0.3308, 0.8261], ["O", 0.4759, 0.1829, 0.3754], ["O", 0.016, 0.8416, 0.3322], ["B", 0.9412, 0.8454, 0.3598], ["O", 0.1986, 0.4258, 0.4403], ["O", 0.2134, 0.8941, 0.7815], ["Si", 0.522, 0.2063, 0.5002], ["O", 0.5904, 0.4104, 0.8198], ["O", 0.2391, 0.2625, 0.5352], ["O", 0.2542, 0.5801, 0.3706], ["O", 0.4692, 0.1185, 0.4541], ["B", 0.995, 0.3492, 0.2737], ["O", 0.8926, 0.3876, 0.4514], ["O", 0.8339, 0.5708, 0.8176], ["O", 0.3165, 0.0614, 0.665], ["O", 0.5233, 0.5417, 0.7642], ["Si", 0.7633, 0.4256, 0.531], ["O", 0.967, 0.141, 0.4574], ["O", 0.0997, 0.0057, 0.6651], ["O", 0.1717, 0.3417, 0.3552], ["B", 0.9585, 0.4979, 0.4761], ["O", 0.3412, 0.9212, 0.5484], ["O", 0.1173, 0.22, 0.6906], ["O", 0.6487, 0.5764, 0.4822], ["O", 0.2954, 0.4403, 0.7272], ["Si", 0.6846, 0.5839, 0.6017], ["O", 0.3331, 0.6349, 0.4649], ["O", 0.5304, 0.4059, 0.4086], ["O", 0.523, 0.2827, 0.6491], ["O", 0.601, 0.7979, 0.9008], ["O", 0.9725, 0.4659, 0.8027], ["O", 0.4678, 0.3358, 0.2402], ["B", 0.3165, 0.5194, 0.4544], ["B", 0.8664, 0.091, 0.4885], ["O", 0.5475, 0.8564, 0.4313], ["O", 0.1089, 0.4585, 0.2794], ["O", 0.0099, 0.4025, 0.3831], ["Si", 0.7842, 0.9295, 0.7292], ["O", 0.7046, 0.4803, 0.5671], ["Si", 0.6165, 0.8963, 0.4822], ["O", 0.0335, 0.6905, 0.7556], ["Si", 0.2306, 0.6664, 0.4878], ["B", 0.6283, 0.2344, 0.7306], ["O", 0.7141, 0.5212, 0.6498], ["O", 0.8556, 0.1074, 0.3469], ["Si", 0.7317, 0.7153, 0.5072], ["O", 0.7547, 0.3211, 0.6362], ["O", 0.3967, 0.0109, 0.8283], ["Si", 0.5211, 0.4911, 0.8173], ["O", 0.9913, 0.2344, 0.2735], ["O", 0.6408, 0.0371, 0.3672], ["O", 0.7989, 0.2321, 0.3946], ["B", 0.9084, 0.9, 0.2552], ["B", 0.4652, 0.9806, 0.534], ["O", 0.748, 0.0254, 0.4706], ["O", 0.2884, 0.4759, 0.5408], ["O", 0.1865, 0.7506, 0.3767], ["O", 0.3103, 0.9847, 0.4024], ["O", 0.4979, 0.1631, 0.7284], ["O", 0.0011, 0.1104, 0.6119], ["O", 0.0022, 0.9119, 0.8175], ["B", 0.8748, 0.3474, 0.8148], ["Si", 0.7731, 0.6418, 0.2771], ["O", 0.416, 0.8442, 0.7948], ["O", 0.1036, 0.8611, 0.526], ["O", 0.7912, 0.8281, 0.8466], ["O", 0.7344, 0.0124, 0.7547], ["O", 0.7001, 0.1815, 0.7404], ["O", 0.5816, 0.6066, 0.8539], ["Si", 0.1553, 0.4394, 0.3873], ["O", 0.0724, 0.1137, 0.3288], ["B", 0.6346, 0.7186, 0.6736], ["B", 0.1961, 0.991, 0.6485], ["O", 0.0767, 0.837, 0.435], ["Si", 0.0264, 0.0839, 0.6652], ["O", 0.6148, 0.6512, 0.4046], ["Si", 0.4205, 0.192, 0.688], ["B", 0.2529, 0.3316, 0.8241], ["Si", 0.9721, 0.5975, 0.8022], ["B", 0.4702, 0.9679, 0.8089], ["O", 0.324, 0.2583, 0.3526], ["B", 0.0958, 0.9002, 0.2296], ["Si", 0.4233, 0.529, 0.6257], ["Si", 0.6742, 0.3779, 0.66], ["Si", 0.5516, 0.5286, 0.4381], ["B", 0.1189, 0.7759, 0.7881], ["O", 0.1752, 0.9048, 0.6139], ["H", 0.4005, 0.2621, 0.2546], ["H", 0.1229, 0.6923, 0.2251], ["H", 0.9566, 0.6744, 0.3015], ["H", 0.8916, 0.4298, 0.269], ["H", 0.6427, 0.8837, 0.9117], ["H", 0.1025, 0.0349, 0.9178], ["H", 0.6905, 0.4829, 0.9159], ["H", 0.9765, 0.2635, 0.8121]]}, "definitions": "The barrier for holes is the channel's valence edge less the insulator's, and that for electrons is the insulator's conduction edge less the channel's. By our own rule, the glass's valence edge passes over one filled level for every 20 anions, which in oxides usually puts it 0.2 to 0.7 eV under the highest, and with nitrogen can put it further. Its conduction edge passes over up to as many empty levels that are spread over fewer than ten atoms.", "run_times": ["r²SCAN and HSE06 on the channel in our DFT code, 2 runs (3 to 12 atoms): 17 to 235 s each on 16 vCPUs (AMD EPYC, Intel Xeon).", "melt, quench and vibrations of the glass with PET-MAD, 6 runs (121 atoms): 1,122 to 1,188 s each on 4 vCPUs (Intel Xeon).", "r²SCAN relaxation of the glass in our DFT code, 6 runs (121 atoms): 136 to 361 s each on 16 vCPUs (AMD EPYC, Intel Xeon).", "levels of the glass in our DFT code, once with HSE06 and twice with dielectric-dependent PBE0, 6 runs (121 atoms): 180 to 384 s each on 16 vCPUs (AMD EPYC, Intel Xeon).", "melt and quench of the film with PET-MAD, 16 runs (177 atoms): 1,316 to 3,251 s each on 4 vCPUs (AMD EPYC, Intel Xeon).", "relaxation of the sheet on the film with PET-MAD and D3, 16 runs (213 atoms): 492 to 1,033 s each on 4 vCPUs (AMD EPYC, Intel Xeon).", "r²SCAN+rVV10 relaxation of the stack in our DFT code, 16 runs (213 atoms): 92 to 293 s each on 16 vCPUs (AMD EPYC, Intel Xeon)."]}